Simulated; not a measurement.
{"formula": "Y3MgRh4", "space_group": "R-3m", "property": "Bader charges", "method": {"name": "r²SCAN, with Bader's analysis of the density", "program": "our DFT code", "known_error": "In our tests on over 100 crystals, our DFT code's and VASP's mean charges of an element differed by 0.01 e in the median, and by about 0.3 e at most, in perchlorates, where our DFT code's match a calculation with all the electrons."}, "notes": ["Sites are numbered by element in the order of the structure's list, and are given only where an element's atoms differ by 0.05 e or more.", "A Bader charge is not an oxidation state: in a salt it's usually smaller, and in an alloy it also counts how the atoms share the space.", "Our own script averages the atoms' charges, and gives any maximum of the density on a bond between two like atoms of a non-metal or metalloid to those atoms.", "Electrons between the atoms, as in an electride, count as an atom's unless the density has a maximum there."], "structure": {"cell": {"a": 4.734, "c": 23.117}, "sites": [["Y", "3a", 0, 0, 0], ["Y", "6c", 0, 0, 0.2444], ["Mg", "3b", 0, 0, 0.5], ["Rh", "6c", 0, 0, 0.1246], ["Rh", "6c", 0, 0, 0.3764]], "relaxed_in": "r²SCAN", "starting_structure": "a calculated one from the Alexandria database"}, "values": {"mean_charges_e": {"Y": 1.61, "Mg": 1.55, "Rh": -1.59}, "charges_of_unlike_sites_e": {"Rh1": -1.64, "Rh2": -1.55}, "mean_basin_volumes_Å3": {"Y": 14.1, "Mg": 6.0, "Rh": 25.3}}, "ground_state": {"method": "r²SCAN", "program": "our DFT code", "energy_above_hull_meV_per_atom": 0, "magnetic_order": "none"}, "run_times": {"this_property": ["Our DFT code, r²SCAN single point with Bader charges (8 atoms, 784 k-points): 18 s on 4 vCPUs (AMD EPYC)."]}}